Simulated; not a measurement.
{"material": "amorphous B₁O₀.₃₃N₀.₇₈ on Ge", "family": "amorphous insulators on silicon, germanium and other cubic channels", "design": {"channel": "Ge", "host": "B", "guest": null, "share": 0.5, "nitrogen": 0.7}, "what": "one periodic stack of amorphous B₁O₀.₃₃N₀.₇₈ and Ge(001), with two interfaces", "formula": "B89Ge88N77O34", "method": "A stack is periodic, with two abrupt interfaces on Ge(001), and has no native oxide, interlayer, hydrogen or fixed charge. The insulator has just enough extra anions to take the electrons of the faces' cut bonds. The insulator was melted and quenched between the faces by the learned potential PET-MAD, with every mass set to 25 u, under restraints that keep the channel whole, its back bonds free of anions, the anions apart and the film unpolarised. Then r²SCAN relaxed it for up to about eight steps at one k-point, with the channel's inner planes held, and lined up the two sides by the potentials at their atoms. The insulator's edges are medians over 6 cells of the glass alone, which PET-MAD quenched and r²SCAN relaxed. They are from PBE0 with 1/ε∞ of exact exchange, in one snapshot of PET-MAD's zero-point and 300 K vibrations. The channel's edges are HSE06's at r²SCAN's lattice, with the valence edge raised as spin–orbit coupling raises r²SCAN's. The code is our DFT code, but for the channel's lattice and spin–orbit shift and the glass's ε∞, which are VASP's.", "check_against_measurements": {"summary": "This method failed its check, against internal photoemission from one group on 12 channels and photoemission from seven groups on silicon. Between channels, a change in the insulator's conduction edge over the channel's valence edge was 0.68 eV off (root mean square), where 0.5 was allowed and predicting no change gives 0.70. A change of insulator was 0.69 eV off for electrons, against 0.64, and 0.87 for holes, against 0.92. Without silica, both were about twice as far off as predicting no change. Against internal photoemission, the conduction edges of insulators other than silica lay 0.5 eV too low on silicon, on average, and 0.5 eV too high on germanium. Barriers for holes were 0.7 eV too high on average, and Al₂O₃'s and HfO₂'s on silicon 0.9 to 2.3 eV too high. Nine of the alloy channels weren't compared, SiGe among them. The channel's gap, which the barrier for electrons subtracts, is unchecked, as are the density, the permittivity and the bonds.", "properties": {}}, "caveats": ["The potential feels no long-range field, and it sets where the ions near the interface end up, and so the interface's dipole. Melting eight pairs again in r²SCAN moved their mean barriers by up to 0.7 eV, and the standard errors leave that out.", "A stack has a gap if r²SCAN gives it over 0.3 eV at its one k-point. The others are averaged in, and the mean is unsound if they are the majority.", "By our own rule, a cell is partly crystallised if its cations' strongest Bragg peak is over half a perfect crystal's. Glassy ones have 0.15 to 0.4 of it, and some lie between.", "The hybrid's gaps of these glasses can miss those of real films by about 2 eV either way. Silica's is 9.9 eV against a measured 8.9 (Afanas'ev and Stesmans, 2000)."], "this_stack": {"electron_barrier_ev": null, "hole_barrier_ev": null, "r2scan_gap_at_one_k_point_ev": 0.025}, "mean_of_all_stacks": {"electron_barrier_ev": null, "hole_barrier_ev": null, "percent_with_a_gap": 0.0}, "partly_crystallised": false, "strongest_bragg_peak_of_the_cations": 0.119, "mean_atom_of_the_channel_faces": {"bonds_to_insulator_anions": 1.75, "bonds_to_insulator_cations": 0.188, "bonds_along_the_face": 0.125, "share_with_under_four_bonds": 0.125}, "largest_force_left_ev_angstrom": 0.068, "quench_ps": 13.8, "structure_from_learned_potential": {"lattice_angstrom": [[11.361, 0.0, 0.0], [0.0, 11.361, 0.0], [0.0, 0.0, 35.351]], "sites_fractional": [["Ge", 0.0321, 0.0188, 0.4036], ["Ge", 0.228, 0.2305, 0.4041], ["Ge", 0.9772, 0.5061, 0.4011], ["Ge", 0.2695, 0.7582, 0.3993], ["Ge", 0.4671, 0.9851, 0.4193], ["Ge", 0.7677, 0.2831, 0.4099], ["Ge", 0.5486, 0.5065, 0.3935], ["Ge", 0.7294, 0.7319, 0.4041], ["Ge", 0.1181, 0.3755, 0.3647], ["Ge", 0.3795, 0.121, 0.3658], ["Ge", 0.1344, 0.8772, 0.3596], ["Ge", 0.391, 0.622, 0.3616], ["Ge", 0.6475, 0.3617, 0.3557], ["Ge", 0.8831, 0.1372, 0.3668], ["Ge", 0.6073, 0.8827, 0.369], ["Ge", 0.873, 0.6395, 0.3584], ["Ge", 0.0005, 0.252, 0.3218], ["Ge", 0.2558, 0.0066, 0.3214], ["Ge", 0.0047, 0.7571, 0.3206], ["Ge", 0.251, 0.4988, 0.3243], ["Ge", 0.4981, 0.2475, 0.3224], ["Ge", 0.7506, 0.0015, 0.3272], ["Ge", 0.5049, 0.7565, 0.3219], ["Ge", 0.7566, 0.5054, 0.3193], ["Ge", 0.125, 0.125, 0.2812], ["Ge", 0.375, 0.375, 0.2812], ["Ge", 0.125, 0.625, 0.2812], ["Ge", 0.375, 0.875, 0.2812], ["Ge", 0.625, 0.125, 0.2812], ["Ge", 0.875, 0.375, 0.2812], ["Ge", 0.625, 0.625, 0.2812], ["Ge", 0.875, 0.875, 0.2812], ["Ge", 0.0, 0.0, 0.241], ["Ge", 0.25, 0.25, 0.241], ["Ge", 0.0, 0.5, 0.241], ["Ge", 0.25, 0.75, 0.241], ["Ge", 0.5, 0.0, 0.241], ["Ge", 0.75, 0.25, 0.241], ["Ge", 0.5, 0.5, 0.241], ["Ge", 0.75, 0.75, 0.241], ["Ge", 0.125, 0.375, 0.2009], ["Ge", 0.375, 0.125, 0.2009], ["Ge", 0.125, 0.875, 0.2009], ["Ge", 0.375, 0.625, 0.2009], ["Ge", 0.625, 0.375, 0.2009], ["Ge", 0.875, 0.125, 0.2009], ["Ge", 0.625, 0.875, 0.2009], ["Ge", 0.875, 0.625, 0.2009], ["Ge", 0.0, 0.25, 0.1607], ["Ge", 0.25, 0.0, 0.1607], ["Ge", 0.0, 0.75, 0.1607], ["Ge", 0.25, 0.5, 0.1607], ["Ge", 0.5, 0.25, 0.1607], ["Ge", 0.75, 0.0, 0.1607], ["Ge", 0.5, 0.75, 0.1607], ["Ge", 0.75, 0.5, 0.1607], ["Ge", 0.125, 0.125, 0.1205], ["Ge", 0.375, 0.375, 0.1205], ["Ge", 0.125, 0.625, 0.1205], ["Ge", 0.375, 0.875, 0.1205], ["Ge", 0.625, 0.125, 0.1205], ["Ge", 0.875, 0.375, 0.1205], ["Ge", 0.625, 0.625, 0.1205], ["Ge", 0.875, 0.875, 0.1205], ["Ge", 0.0026, 0.9899, 0.08], ["Ge", 0.2544, 0.2454, 0.0812], ["Ge", 0.0026, 0.4904, 0.0825], ["Ge", 0.2525, 0.7534, 0.0791], ["Ge", 0.4951, 0.0053, 0.0813], ["Ge", 0.7482, 0.251, 0.0777], ["Ge", 0.501, 0.5031, 0.0806], ["Ge", 0.7599, 0.7409, 0.0821], ["Ge", 0.1265, 0.3655, 0.043], ["Ge", 0.3654, 0.12, 0.0378], ["Ge", 0.1161, 0.8594, 0.0363], ["Ge", 0.3807, 0.6283, 0.0395], ["Ge", 0.618, 0.3828, 0.0377], ["Ge", 0.8787, 0.1149, 0.0408], ["Ge", 0.6241, 0.8692, 0.0498], ["Ge", 0.8731, 0.6024, 0.0421], ["Ge", 0.0294, 0.2123, 0.0043], ["Ge", 0.2267, 0.0003, 0.9976], ["Ge", 0.0447, 0.6648, 0.006], ["Ge", 0.2155, 0.5317, 0.0102], ["Ge", 0.4543, 0.2911, 0.0019], ["Ge", 0.7453, 0.9807, 0.0058], ["Ge", 0.5293, 0.7399, 0.0028], ["Ge", 0.734, 0.5129, 0.9946], ["B", 0.6413, 0.2656, 0.7047], ["B", 0.0039, 0.8062, 0.5227], ["B", 0.3117, 0.4483, 0.9386], ["B", 0.848, 0.255, 0.6872], ["B", 0.2359, 0.5559, 0.6136], ["B", 0.4057, 0.8923, 0.9434], ["B", 0.9906, 0.2975, 0.9346], ["N", 0.8169, 0.5722, 0.4727], ["N", 0.05, 0.41, 0.7978], ["B", 0.089, 0.6048, 0.5295], ["B", 0.1268, 0.3128, 0.7844], ["N", 0.3464, 0.8751, 0.4264], ["N", 0.5295, 0.8136, 0.5297], ["O", 0.2485, 0.4584, 0.6363], ["B", 0.0949, 0.2224, 0.6851], ["B", 0.2109, 0.0632, 0.5785], ["N", 0.2908, 0.9279, 0.9574], ["O", 0.236, 0.3012, 0.7724], ["N", 0.4037, 0.9447, 0.9064], ["B", 0.0736, 0.7107, 0.455], ["B", 0.0427, 0.1138, 0.8122], ["B", 0.4272, 0.5286, 0.5793], ["B", 0.2963, 0.1819, 0.5228], ["N", 0.5365, 0.516, 0.5943], ["B", 0.2605, 0.8763, 0.5871], ["B", 0.9509, 0.9766, 0.8539], ["N", 0.7552, 0.2015, 0.7073], ["O", 0.7514, 0.1445, 0.8659], ["B", 0.8948, 0.5983, 0.9433], ["B", 0.1576, 0.3961, 0.6507], ["O", 0.208, 0.7188, 0.7735], ["N", 0.9559, 0.9174, 0.5372], ["N", 0.8792, 0.0919, 0.5516], ["N", 0.6606, 0.085, 0.637], ["O", 0.0136, 0.7262, 0.8892], ["B", 0.8779, 0.5731, 0.8163], ["N", 0.6772, 0.9807, 0.7057], ["B", 0.1035, 0.7161, 0.5852], ["B", 0.4639, 0.8412, 0.5638], ["B", 0.9887, 0.8294, 0.8742], ["N", 0.4355, 0.6429, 0.4888], ["N", 0.1571, 0.8179, 0.6018], ["B", 0.9902, 0.6104, 0.8784], ["O", 0.18, 0.2981, 0.6711], ["O", 0.3334, 0.5941, 0.5958], ["B", 0.4379, 0.7757, 0.7522], ["B", 0.3872, 0.8911, 0.8191], ["B", 0.5455, 0.8053, 0.6304], ["N", 0.0182, 0.5243, 0.5075], ["B", 0.7816, 0.8998, 0.7162], ["B", 0.7694, 0.6922, 0.4791], ["N", 0.7866, 0.5002, 0.8225], ["N", 0.9801, 0.5496, 0.7204], ["O", 0.8698, 0.8859, 0.6905], ["B", 0.9959, 0.0258, 0.5523], ["N", 0.841, 0.4306, 0.4196], ["B", 0.0791, 0.5002, 0.8245], ["O", 0.8952, 0.567, 0.9017], ["B", 0.2102, 0.4924, 0.8781], ["B", 0.7103, 0.419, 0.664], ["B", 0.4253, 0.3598, 0.5175], ["O", 0.1151, 0.5399, 0.8999], ["N", 0.8224, 0.364, 0.6657], ["N", 0.2803, 0.3155, 0.4457], ["B", 0.2553, 0.6963, 0.7333], ["B", 0.8229, 0.7491, 0.7665], ["O", 0.3433, 0.8381, 0.5624], ["O", 0.9384, 0.2757, 0.9691], ["B", 0.6491, 0.9895, 0.6596], ["N", 0.7249, 0.8654, 0.9682], ["N", 0.0422, 0.7475, 0.6934], ["B", 0.5178, 0.0603, 0.8135], ["N", 0.3901, 0.6654, 0.7371], ["N", 0.4405, 0.2473, 0.779], ["N", 0.7765, 0.8399, 0.7509], ["O", 0.5145, 0.0517, 0.7751], ["B", 0.4812, 0.9908, 0.8781], ["N", 0.2465, 0.8118, 0.7117], ["B", 0.1386, 0.8293, 0.6914], ["O", 0.8481, 0.7101, 0.9524], ["B", 0.5816, 0.1221, 0.6118], ["B", 0.1893, 0.0731, 0.4664], ["N", 0.4398, 0.415, 0.4817], ["N", 0.85, 0.6931, 0.6637], ["N", 0.3131, 0.4488, 0.8973], ["O", 0.313, 0.0089, 0.6989], ["B", 0.1985, 0.0278, 0.6877], ["O", 0.1425, 0.0451, 0.8107], ["N", 0.5065, 0.8405, 0.961], ["N", 0.2188, 0.9642, 0.4787], ["B", 0.1624, 0.1611, 0.9382], ["B", 0.4771, 0.7305, 0.5076], ["N", 0.8652, 0.2969, 0.8312], ["O", 0.1859, 0.6055, 0.7168], ["N", 0.8757, 0.6492, 0.78], ["N", 0.6887, 0.5338, 0.6473], ["N", 0.0532, 0.7155, 0.5475], ["N", 0.5637, 0.1693, 0.8305], ["B", 0.396, 0.5488, 0.7444], ["N", 0.9384, 0.0883, 0.8367], ["B", 0.862, 0.2053, 0.5577], ["B", 0.9454, 0.5711, 0.4754], ["B", 0.3902, 0.3762, 0.4457], ["N", 0.1157, 0.6036, 0.6068], ["N", 0.0207, 0.5999, 0.9587], ["B", 0.5609, 0.8984, 0.7004], ["N", 0.9754, 0.2574, 0.682], ["O", 0.9451, 0.9345, 0.4362], ["O", 0.9352, 0.3612, 0.9084], ["B", 0.6342, 0.3931, 0.8907], ["O", 0.1914, 0.4939, 0.8407], ["N", 0.992, 0.7754, 0.4829], ["N", 0.5595, 0.2512, 0.9594], ["N", 0.4622, 0.8675, 0.723], ["O", 0.5522, 0.6896, 0.637], ["O", 0.2048, 0.5804, 0.5373], ["N", 0.3914, 0.4737, 0.5402], ["B", 0.8801, 0.4231, 0.5775], ["N", 0.4085, 0.8, 0.7905], ["N", 0.7966, 0.7818, 0.4499], ["B", 0.848, 0.177, 0.8442], ["B", 0.164, 0.915, 0.6289], ["B", 0.4102, 0.3912, 0.8751], ["O", 0.4456, 0.4018, 0.4131], ["N", 0.0369, 0.4315, 0.6418], ["N", 0.5784, 0.884, 0.6611], ["N", 0.1351, 0.9341, 0.6671], ["O", 0.8848, 0.9, 0.8768], ["N", 0.6176, 0.0361, 0.9736], ["B", 0.2622, 0.4785, 0.5297], ["B", 0.7965, 0.3998, 0.8437], ["B", 0.6628, 0.826, 0.5253], ["N", 0.6634, 0.5846, 0.4229], ["N", 0.8163, 0.4905, 0.9523], ["B", 0.1184, 0.5519, 0.9396], ["B", 0.6116, 0.9112, 0.9618], ["B", 0.1953, 0.3047, 0.4775], ["N", 0.2467, 0.1112, 0.9153], ["B", 0.9094, 0.838, 0.4553], ["B", 0.9215, 0.7756, 0.6818], ["N", 0.8541, 0.3193, 0.5648], ["O", 0.0688, 0.3344, 0.4699], ["B", 0.0224, 0.5248, 0.6149], ["N", 0.199, 0.3892, 0.5117], ["N", 0.4005, 0.3816, 0.9595], ["N", 0.4676, 0.9714, 0.8378], ["O", 0.0939, 0.0711, 0.5673], ["B", 0.7448, 0.7397, 0.9674], ["B", 0.4747, 0.2609, 0.8185], ["B", 0.5027, 0.1613, 0.7575], ["N", 0.3875, 0.4409, 0.7524], ["B", 0.9271, 0.5913, 0.7494], ["N", 0.0387, 0.2203, 0.7921], ["B", 0.8425, 0.4427, 0.9128], ["N", 0.294, 0.1301, 0.5589], ["O", 0.1005, 0.2596, 0.9259], ["N", 0.5218, 0.3788, 0.9007], ["N", 0.411, 0.2413, 0.5265], ["N", 0.2503, 0.9882, 0.6085], ["N", 0.2222, 0.5115, 0.9584], ["B", 0.157, 0.9398, 0.8298], ["B", 0.2479, 0.8728, 0.4541], ["B", 0.7694, 0.5223, 0.4382], ["O", 0.707, 0.7182, 0.5101], ["B", 0.2993, 0.0062, 0.9221], ["O", 0.2103, 0.1773, 0.4936], ["B", 0.772, 0.6181, 0.6553], ["O", 0.1378, 0.1218, 0.7004], ["B", 0.2789, 0.7802, 0.7956], ["B", 0.3531, 0.3353, 0.7676], ["N", 0.4175, 0.345, 0.8404], ["B", 0.9667, 0.3145, 0.8071], ["N", 0.7252, 0.9222, 0.536], ["B", 0.0835, 0.4194, 0.4971], ["N", 0.661, 0.6592, 0.9849], ["N", 0.2621, 0.8697, 0.8249], ["B", 0.3416, 0.8953, 0.7095], ["O", 0.5208, 0.8592, 0.5969], ["B", 0.4955, 0.3374, 0.9376], ["B", 0.589, 0.1391, 0.9596], ["O", 0.5765, 0.0613, 0.8894], ["B", 0.6736, 0.106, 0.7153], ["N", 0.183, 0.7607, 0.445], ["N", 0.9903, 0.5767, 0.8385], ["B", 0.8331, 0.9695, 0.539], ["N", 0.0197, 0.6012, 0.4422], ["O", 0.6197, 0.3637, 0.6843], ["N", 0.1384, 0.1142, 0.4301], ["O", 0.9152, 0.5207, 0.5924], ["B", 0.0711, 0.6303, 0.7092], ["B", 0.584, 0.5771, 0.6241], ["N", 0.5696, 0.1772, 0.7236], ["N", 0.7467, 0.4042, 0.8839], ["B", 0.4309, 0.5272, 0.4995], ["B", 0.4148, 0.1778, 0.5639], ["B", 0.9486, 0.3647, 0.6608], ["B", 0.6326, 0.1316, 0.8621], ["N", 0.5014, 0.1644, 0.5897], ["N", 0.1342, 0.1196, 0.9778], ["N", 0.0572, 0.9073, 0.8511]]}, "structure_after_r2scan": {"lattice_angstrom": [[11.361, 0.0, 0.0], [0.0, 11.361, 0.0], [0.0, 0.0, 35.351]], "sites_fractional": [["Ge", 0.0357, 0.0128, 0.4044], ["Ge", 0.2296, 0.2304, 0.4035], ["Ge", 0.9862, 0.5039, 0.4012], ["Ge", 0.2719, 0.7643, 0.3994], ["Ge", 0.4716, 0.9883, 0.4239], ["Ge", 0.7812, 0.3002, 0.3953], ["Ge", 0.5409, 0.5118, 0.3932], ["Ge", 0.7263, 0.7345, 0.4013], ["Ge", 0.122, 0.3746, 0.3632], ["Ge", 0.3826, 0.1177, 0.3659], ["Ge", 0.1346, 0.8764, 0.3592], ["Ge", 0.3864, 0.6254, 0.3616], ["Ge", 0.6327, 0.3723, 0.3521], ["Ge", 0.8867, 0.1269, 0.3662], ["Ge", 0.6025, 0.8874, 0.3676], ["Ge", 0.8759, 0.6383, 0.3583], ["Ge", 0.9997, 0.2526, 0.322], ["Ge", 0.2568, 0.0071, 0.3218], ["Ge", 0.005, 0.7568, 0.3201], ["Ge", 0.2517, 0.5002, 0.3233], ["Ge", 0.4937, 0.2424, 0.3212], ["Ge", 0.7471, 0.9994, 0.326], ["Ge", 0.5039, 0.7568, 0.3219], ["Ge", 0.7604, 0.5084, 0.3187], ["Ge", 0.125, 0.125, 0.2812], ["Ge", 0.375, 0.375, 0.2812], ["Ge", 0.125, 0.625, 0.2812], ["Ge", 0.375, 0.875, 0.2812], ["Ge", 0.625, 0.125, 0.2812], ["Ge", 0.875, 0.375, 0.2812], ["Ge", 0.625, 0.625, 0.2812], ["Ge", 0.875, 0.875, 0.2812], ["Ge", 0.0, 0.0, 0.241], ["Ge", 0.25, 0.25, 0.241], ["Ge", 0.0, 0.5, 0.241], ["Ge", 0.25, 0.75, 0.241], ["Ge", 0.5, 0.0, 0.241], ["Ge", 0.75, 0.25, 0.241], ["Ge", 0.5, 0.5, 0.241], ["Ge", 0.75, 0.75, 0.241], ["Ge", 0.125, 0.375, 0.2009], ["Ge", 0.375, 0.125, 0.2009], ["Ge", 0.125, 0.875, 0.2009], ["Ge", 0.375, 0.625, 0.2009], ["Ge", 0.625, 0.375, 0.2009], ["Ge", 0.875, 0.125, 0.2009], ["Ge", 0.625, 0.875, 0.2009], ["Ge", 0.875, 0.625, 0.2009], ["Ge", 0.0, 0.25, 0.1607], ["Ge", 0.25, 0.0, 0.1607], ["Ge", 0.0, 0.75, 0.1607], ["Ge", 0.25, 0.5, 0.1607], ["Ge", 0.5, 0.25, 0.1607], ["Ge", 0.75, 0.0, 0.1607], ["Ge", 0.5, 0.75, 0.1607], ["Ge", 0.75, 0.5, 0.1607], ["Ge", 0.125, 0.125, 0.1205], ["Ge", 0.375, 0.375, 0.1205], ["Ge", 0.125, 0.625, 0.1205], ["Ge", 0.375, 0.875, 0.1205], ["Ge", 0.625, 0.125, 0.1205], ["Ge", 0.875, 0.375, 0.1205], ["Ge", 0.625, 0.625, 0.1205], ["Ge", 0.875, 0.875, 0.1205], ["Ge", 0.9978, 0.9917, 0.0793], ["Ge", 0.2529, 0.2467, 0.0805], ["Ge", 0.0004, 0.4922, 0.0827], ["Ge", 0.2529, 0.7536, 0.0798], ["Ge", 0.4937, 0.0071, 0.0813], ["Ge", 0.7479, 0.2496, 0.0774], ["Ge", 0.5043, 0.4984, 0.0801], ["Ge", 0.7547, 0.7485, 0.0811], ["Ge", 0.1212, 0.365, 0.0424], ["Ge", 0.3659, 0.1208, 0.0366], ["Ge", 0.1168, 0.8622, 0.0374], ["Ge", 0.3814, 0.6258, 0.0407], ["Ge", 0.6208, 0.3777, 0.0357], ["Ge", 0.87, 0.1125, 0.038], ["Ge", 0.6163, 0.8742, 0.0466], ["Ge", 0.873, 0.6094, 0.0429], ["Ge", 0.0225, 0.213, 0.0032], ["Ge", 0.2227, 0.004, 0.9984], ["Ge", 0.0483, 0.6694, 0.0084], ["Ge", 0.2159, 0.531, 0.0116], ["Ge", 0.4674, 0.2773, 0.9969], ["Ge", 0.7193, 0.993, 0.9991], ["Ge", 0.5255, 0.7351, 0.0019], ["Ge", 0.739, 0.516, 0.9962], ["B", 0.6175, 0.2691, 0.7036], ["B", 0.9956, 0.796, 0.5226], ["B", 0.3172, 0.4556, 0.9397], ["B", 0.8268, 0.2584, 0.6889], ["B", 0.2194, 0.5478, 0.6157], ["B", 0.3969, 0.8884, 0.944], ["B", 0.9955, 0.3053, 0.9337], ["N", 0.8165, 0.584, 0.4677], ["N", 0.0422, 0.4216, 0.8005], ["B", 0.0799, 0.6014, 0.5292], ["B", 0.1145, 0.3227, 0.7862], ["N", 0.3473, 0.8827, 0.4257], ["N", 0.5291, 0.8182, 0.5281], ["O", 0.2316, 0.455, 0.64], ["B", 0.0727, 0.2204, 0.688], ["B", 0.2132, 0.051, 0.5747], ["N", 0.2832, 0.9298, 0.9576], ["O", 0.2238, 0.3105, 0.7732], ["N", 0.4038, 0.952, 0.9087], ["B", 0.0779, 0.7118, 0.4525], ["B", 0.0306, 0.1281, 0.8151], ["B", 0.4126, 0.5286, 0.5791], ["B", 0.2918, 0.1785, 0.5201], ["N", 0.5237, 0.5241, 0.5934], ["B", 0.2589, 0.8633, 0.5854], ["B", 0.946, 0.9974, 0.861], ["N", 0.7308, 0.2034, 0.707], ["O", 0.7367, 0.1634, 0.8679], ["B", 0.9014, 0.6074, 0.9464], ["B", 0.139, 0.3946, 0.6547], ["O", 0.1876, 0.7549, 0.7799], ["N", 0.9556, 0.9115, 0.5337], ["N", 0.8812, 0.0838, 0.5506], ["N", 0.6489, 0.0776, 0.6357], ["O", 0.0156, 0.7434, 0.8914], ["B", 0.8767, 0.5942, 0.8198], ["N", 0.6539, 0.9852, 0.7056], ["B", 0.0934, 0.7065, 0.5855], ["B", 0.4645, 0.837, 0.5633], ["B", 0.9887, 0.8514, 0.8808], ["N", 0.4377, 0.6453, 0.4872], ["N", 0.1546, 0.8065, 0.5997], ["B", 0.9915, 0.628, 0.881], ["O", 0.1597, 0.2962, 0.6752], ["O", 0.3161, 0.5822, 0.5965], ["B", 0.4168, 0.7932, 0.7556], ["B", 0.3813, 0.9113, 0.8238], ["B", 0.5298, 0.8045, 0.6315], ["N", 0.0144, 0.5302, 0.5034], ["B", 0.7593, 0.9029, 0.715], ["B", 0.7626, 0.6989, 0.4757], ["N", 0.7905, 0.5169, 0.8268], ["N", 0.9466, 0.5646, 0.7218], ["O", 0.8385, 0.8826, 0.687], ["B", 0.9962, 0.0192, 0.5509], ["N", 0.8416, 0.4324, 0.417], ["B", 0.0755, 0.5112, 0.8269], ["O", 0.899, 0.5811, 0.9043], ["B", 0.211, 0.5065, 0.8794], ["B", 0.6922, 0.422, 0.6642], ["B", 0.4172, 0.3637, 0.5164], ["O", 0.1199, 0.5565, 0.9014], ["N", 0.8035, 0.3665, 0.6667], ["N", 0.2825, 0.317, 0.4439], ["B", 0.2236, 0.7188, 0.7405], ["B", 0.8085, 0.7655, 0.7693], ["O", 0.3445, 0.8253, 0.5617], ["O", 0.937, 0.2742, 0.9662], ["B", 0.6292, 0.989, 0.6606], ["N", 0.714, 0.8631, 0.9665], ["N", 0.0195, 0.7545, 0.6927], ["B", 0.5038, 0.0844, 0.8164], ["N", 0.3611, 0.6828, 0.744], ["N", 0.4332, 0.2756, 0.7784], ["N", 0.7587, 0.8477, 0.7503], ["O", 0.4884, 0.0729, 0.7785], ["B", 0.4721, 0.0089, 0.8814], ["N", 0.22, 0.8232, 0.7138], ["B", 0.1167, 0.8343, 0.6904], ["O", 0.852, 0.716, 0.9575], ["B", 0.5764, 0.1138, 0.6085], ["B", 0.1851, 0.0793, 0.466], ["N", 0.4386, 0.4187, 0.4808], ["N", 0.8417, 0.6959, 0.6552], ["N", 0.3156, 0.463, 0.8979], ["O", 0.2947, 0.0123, 0.6942], ["B", 0.1781, 0.0265, 0.6841], ["O", 0.1318, 0.0614, 0.8146], ["N", 0.4959, 0.8268, 0.9589], ["N", 0.2145, 0.9699, 0.4775], ["B", 0.1703, 0.1732, 0.9404], ["B", 0.4781, 0.7326, 0.5067], ["N", 0.854, 0.3095, 0.8322], ["O", 0.1515, 0.6239, 0.7281], ["N", 0.8665, 0.6701, 0.7841], ["N", 0.6738, 0.5358, 0.6463], ["N", 0.0387, 0.7078, 0.5477], ["N", 0.549, 0.1945, 0.8321], ["B", 0.3696, 0.5654, 0.7449], ["N", 0.9271, 0.1029, 0.8401], ["B", 0.855, 0.1941, 0.5595], ["B", 0.9469, 0.6001, 0.4742], ["B", 0.393, 0.3765, 0.4451], ["N", 0.1011, 0.5951, 0.6068], ["N", 0.0274, 0.6095, 0.9606], ["B", 0.5369, 0.9044, 0.701], ["N", 0.9545, 0.2612, 0.6862], ["O", 0.9538, 0.9302, 0.4384], ["O", 0.9431, 0.3747, 0.9081], ["B", 0.6359, 0.4088, 0.8925], ["O", 0.1897, 0.503, 0.8419], ["N", 0.9803, 0.7536, 0.4813], ["N", 0.5504, 0.2368, 0.9517], ["N", 0.438, 0.8757, 0.7236], ["O", 0.5282, 0.6887, 0.6391], ["O", 0.1966, 0.5822, 0.5369], ["N", 0.3835, 0.4776, 0.5387], ["B", 0.867, 0.4094, 0.5802], ["N", 0.396, 0.8255, 0.7937], ["N", 0.7889, 0.7897, 0.4466], ["B", 0.8371, 0.1916, 0.8461], ["B", 0.158, 0.9075, 0.6259], ["B", 0.4125, 0.4153, 0.8754], ["O", 0.4536, 0.3942, 0.4124], ["N", 0.0198, 0.4301, 0.6445], ["N", 0.5545, 0.8854, 0.6619], ["N", 0.1198, 0.9316, 0.6627], ["O", 0.8794, 0.915, 0.8815], ["N", 0.6008, 0.029, 0.9608], ["B", 0.255, 0.4824, 0.5282], ["B", 0.7944, 0.4141, 0.8467], ["B", 0.6601, 0.8308, 0.523], ["N", 0.6629, 0.5858, 0.4187], ["N", 0.8267, 0.4962, 0.9548], ["B", 0.1252, 0.5632, 0.9411], ["B", 0.5999, 0.901, 0.9564], ["B", 0.1933, 0.3109, 0.4752], ["N", 0.2655, 0.1293, 0.9203], ["B", 0.9059, 0.8324, 0.454], ["B", 0.9005, 0.7779, 0.6781], ["N", 0.8404, 0.3063, 0.5673], ["O", 0.0692, 0.3432, 0.4642], ["B", 0.0068, 0.5186, 0.6161], ["N", 0.1939, 0.3965, 0.5079], ["N", 0.4053, 0.3833, 0.9586], ["N", 0.4659, 0.9922, 0.8417], ["O", 0.0951, 0.0655, 0.5645], ["B", 0.7429, 0.7404, 0.9691], ["B", 0.47, 0.2916, 0.8173], ["B", 0.4834, 0.1776, 0.7581], ["N", 0.3619, 0.4524, 0.7453], ["B", 0.9052, 0.6057, 0.7528], ["N", 0.0249, 0.2309, 0.7928], ["B", 0.8493, 0.4546, 0.915], ["N", 0.2983, 0.1089, 0.5528], ["O", 0.1075, 0.2686, 0.9262], ["N", 0.5215, 0.3878, 0.8986], ["N", 0.4002, 0.2451, 0.5245], ["N", 0.2474, 0.9774, 0.6053], ["N", 0.2279, 0.5187, 0.9596], ["B", 0.1527, 0.9654, 0.8378], ["B", 0.2477, 0.8795, 0.454], ["B", 0.7684, 0.5267, 0.436], ["O", 0.7061, 0.724, 0.5076], ["B", 0.3038, 0.0174, 0.9261], ["O", 0.2033, 0.1828, 0.4915], ["B", 0.7608, 0.6188, 0.6516], ["O", 0.1095, 0.1123, 0.6988], ["B", 0.2657, 0.8104, 0.8011], ["B", 0.3358, 0.3523, 0.7655], ["N", 0.4217, 0.3843, 0.8381], ["B", 0.9568, 0.3268, 0.8087], ["N", 0.7222, 0.9292, 0.5317], ["B", 0.0797, 0.4277, 0.4923], ["N", 0.6587, 0.6566, 0.9848], ["N", 0.2575, 0.8947, 0.8323], ["B", 0.3178, 0.9024, 0.7092], ["O", 0.5234, 0.8517, 0.596], ["B", 0.493, 0.3346, 0.9345], ["B", 0.5717, 0.1233, 0.9378], ["O", 0.5559, 0.1009, 0.8952], ["B", 0.6497, 0.1103, 0.7159], ["N", 0.1854, 0.7664, 0.4445], ["N", 0.9907, 0.5929, 0.841], ["B", 0.835, 0.9644, 0.5362], ["N", 0.0239, 0.6071, 0.4382], ["O", 0.5982, 0.3668, 0.6828], ["N", 0.138, 0.116, 0.4282], ["O", 0.904, 0.5098, 0.5922], ["B", 0.0428, 0.6447, 0.7133], ["B", 0.5675, 0.5802, 0.625], ["N", 0.5445, 0.1825, 0.7232], ["N", 0.749, 0.4189, 0.8874], ["B", 0.429, 0.5309, 0.4991], ["B", 0.4145, 0.1679, 0.5588], ["B", 0.9302, 0.3671, 0.664], ["B", 0.6196, 0.1653, 0.864], ["N", 0.5062, 0.1561, 0.5829], ["N", 0.1326, 0.1243, 0.9779], ["N", 0.0597, 0.9398, 0.8629]]}, "definitions": "The barrier for holes is the channel's valence edge less the insulator's, and that for electrons is the insulator's conduction edge less the channel's. By our own rule, the glass's valence edge passes over one filled level for every 20 anions, which in oxides usually puts it 0.2 to 0.7 eV under the highest, and with nitrogen can put it further. Its conduction edge passes over up to as many empty levels that are spread over fewer than ten atoms.", "notes_on_the_results": {"why_null": "Most of this design's stacks have no gap, so charge can cross their interfaces and pin the line-up. The mean barriers are left null, as are those of each stack with no gap."}, "run_times": ["r²SCAN and HSE06 on the channel's crystal in our DFT code (8 atoms): 44 s on 16 vCPUs (Intel Xeon).", "melt, quench and vibrations of the glass with PET-MAD, 6 runs (150 atoms): 3,141 to 7,347 s each on 4 vCPUs (AMD EPYC).", "r²SCAN relaxation of the glass in our DFT code, 6 runs (150 atoms): 185 to 853 s each on 16 vCPUs (AMD EPYC, Intel Xeon).", "levels of the glass in our DFT code, once with HSE06 and twice with dielectric-dependent PBE0, 6 runs (150 atoms): 237 to 1,122 s each on 16 vCPUs (AMD EPYC, Intel Xeon).", "melt and quench of the insulator on the channel with PET-MAD, 10 runs (288 atoms): 902 to 2,020 s each on 16 vCPUs (AMD EPYC, Intel Xeon).", "r²SCAN relaxation of the stack in our DFT code, 10 runs (288 atoms): 310 to 717 s each on 16 vCPUs (AMD EPYC, Intel Xeon)."]}